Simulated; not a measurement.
{"formula": "SbPO2Cl6", "space_group": "P2_1/c", "property": "spin–orbit splittings at the band edges", "method": {"name": "r²SCAN with spin–orbit coupling", "program": "dft", "known_error": "In our tests on 11 semiconductors with no atom heavier than tellurium, r²SCAN's split-off energies were typically 5% under the measured ones (in Carrier and Wei, arXiv:cond-mat/0403409), while its gaps are usually too narrow, and its spin splittings have had only one test against measurement (Sakano et al., arXiv:1205.3005)."}, "notes": ["The bands, and so the gap, were made self-consistent with spin–orbit coupling, with no atom moved.", "The crystal has an inversion, which with time reversal keeps every level twofold, so no band's spins are split.", "Coordinates of k are in the reciprocal axes of the conventional cell.", "The remaining notes are on the crystal's structure and ground state.", "In a crystal of molecules, the gap in r²SCAN+rVV10 was typically 35 to 45% narrower than by G₀W₀ in our tests."], "values": {"r²SCAN_gap_without_the_coupling_eV": 2.83, "r²SCAN_gap_with_the_coupling_eV": 2.84, "valence_top_at": "zone-boundary point k = (0.5, 0, 0)", "conduction_bottom_at": "Γ", "valence_spin_splitting_meV": 0, "valence_spin_splitting_coefficient_α_eV_Å": 0, "conduction_spin_splitting_meV": 0, "conduction_spin_splitting_coefficient_α_eV_Å": 0}, "structure": {"cell": {"a": 8.545, "b": 11.162, "c": 10.818, "beta": 108.53}, "sites": [["Sb", "4e", 0.1941, 0.0399, 0.2338], ["P", "4e", 0.1972, 0.5978, 0.4558], ["O", "4e", 0.0184, 0.6242, 0.3815], ["O", "4e", 0.228, 0.4981, 0.5555], ["Cl", "4e", 0.0406, 0.6374, 0.7105], ["Cl", "4e", 0.1351, 0.0936, 0.4233], ["Cl", "4e", 0.2955, 0.7498, 0.5372], ["Cl", "4e", 0.3183, 0.2217, 0.2169], ["Cl", "4e", 0.3192, 0.5533, 0.3349], ["Cl", "4e", 0.4463, 0.5554, 0.8375]], "relaxed_in": "r²SCAN+rVV10", "starting_structure": "a calculated one from the Materials Project"}, "ground_state": {"method": "r²SCAN+rVV10", "program": "dft", "energy_above_hull_meV_per_atom": 0, "magnetic_order": "none"}, "notes_on_the_results": {"notes": ["Without the coupling, neither edge is a threefold level that lies clear of the other bands, so no split-off energy is given."]}, "run_times": {"this_property": ["r²SCAN single point, 2 runs (40 atoms): 15 s (12 k-points) and 47 s (48 k-points) on 16 vCPUs (Intel Xeon).", "r²SCAN single point with band energies, 3 runs (40 atoms, 12 k-points): from 9 s (bands at 10 k-points) to 59 s (bands at 55 k-points) on 16 vCPUs, summing to 86 s.", "r²SCAN+SOC single point with band energies (40 atoms, 12 k-points, with a search for the band edges over many further k-points): 33 s on 16 vCPUs (AMD EPYC).", "Together these used 48 vCPU-minutes."]}}